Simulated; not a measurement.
{"formula": "Hf4MnIr3", "space_group": "I4/mmm", "property": "orbital make-up of the electronic states", "method": {"name": "r²SCAN, with Löwdin's projections of the states", "program": "our DFT code", "known_error": "In our tests on 61 crystals, our DFT code and VASP agreed within 0.05 eV on a centre and 1 point on a share nine times in ten, but another choice of orbitals often changes a share by 10 to 60% of itself, and typically moves a centre by 0.1 eV, or by 0.3 for an early metal's d and 0.7 for a metal's p."}, "notes": ["Our DFT code projects the states on free atoms' orbitals, made orthogonal by Löwdin's method, and our own script averages over energy, so counts and shares are approximate.", "A shell's centre is the mean energy of the middle 80% of its filled states, over all its element's atoms, and its marks are the means around their 10% and 90% points. Its count includes its share of the bonds, so a formally empty shell has one too.", "Energies are from the Fermi level, and states are counted down to −12 eV, or −17 for Hf 5d. A shell may have gaps between its marks, so its centre is a mean and needn't be a level. Weight in a distant band can pull a mark far out, and the centre too.", "Densities of states are of both spins, and are converged to about 5%, except beside narrow peaks and in dips. Those at the Fermi level are averaged over about 0.1 eV, so beside a steep edge they take in its tail.", "The rest of the states lies in shells that aren't named, such as most elements' outer s, or in no orbital, as between the atoms. Most metals' empty p shells aren't projected on, so their neighbours' counts and shares take in part of that weight.", "These states are calculated without spin–orbit coupling, which would split Hf 5d and Ir 5d."], "structure": {"cell": {"a": 4.507, "c": 13.413}, "sites": [["Hf", "8g", 0, 0.5, 0.1221], ["Mn", "2a", 0, 0, 0], ["Ir", "2b", 0, 0, 0.5], ["Ir", "4e", 0, 0, 0.2381]], "relaxed_in": "r²SCAN", "starting_structure": "a calculated one from the Alexandria database"}, "values": {"filled_shells": {"Hf 5d": {"electrons_per_atom": 3.0, "centre_eV": -3.34, "lower_mark_eV": -5.5, "upper_mark_eV": -1.0}, "Mn 3d": {"electrons_per_atom": 6.0, "centre_eV": -1.47, "lower_mark_eV": -3.2, "upper_mark_eV": -0.9}, "Ir 5d": {"electrons_per_atom": 7.9, "centre_eV": -3.7, "lower_mark_eV": -5.2, "upper_mark_eV": -1.8}}, "states_at_the_fermi_level_per_eV_per_atom": 0.46, "mean_states_per_eV_per_atom_in_ranges_from_the_fermi_level": {"−1.5 to 0 eV": 0.74, "−0.3 to 0 eV": 0.59, "0 to 0.3 eV": 0.48, "0 to 1.5 eV": 0.9}, "shares_at_the_fermi_level_percent": {"Hf 5d": 40, "Ir 5d": 34, "Mn 3d": 9, "the rest": 17}, "states_at_the_fermi_level_per_eV_per_atom_of_its_element": {"Hf 5d": 0.36, "Mn 3d": 0.33, "Ir 5d": 0.41}}, "ground_state": {"method": "r²SCAN", "program": "our DFT code", "energy_above_hull_meV_per_atom": 68, "magnetic_order": "none"}, "notes_on_the_results": {"notes": ["Within 1.5 eV of the Fermi level the density of states, per eV and atom and averaged over about 0.1 eV, is highest (1.67) at −1.40 eV. It stays above half of that from −1.63 to −1.02 eV, which reaches beyond those 1.5 eV. Within 1.5 eV of the Fermi level it is lowest (0.23) at −0.55 eV."]}, "run_times": {"this_property": ["Our DFT code, r²SCAN single point with density of states (8 atoms, 8×8×8 k-mesh, 15×15×15 k-mesh for the density of states): 14 s on 16 vCPUs (AMD EPYC)."]}}